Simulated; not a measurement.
{"formula": "BaCuFeF7", "space_group": "Cc", "property": "magnetic ground state among collinear orders", "method": {"name": "r²SCAN+U (U = 2.5 eV on Fe)", "program": "dft", "known_error": "On oxides and halides with a U in our tests, it told rightly whether a magnet has a net moment or is an antiferromagnet in 158 of 184, missed measured ordered moments by 0.3 μB on average, and gave an order to 10 of 11 that really have none. Its competing phases and elements may have used one too. Put on one zero, their energies agreed within 0.13 meV per atom in nine of ten, but about one magnetic run in fifty ended in another state."}, "notes": ["The moments are spins alone, and a site's is that within a sphere whose radius is about 0.4 of its atom's shortest bond.", "A label such as F3 counts that element's sites, in the structure's order.", "A real form can lie above another if it is made at high pressure or temperature. DFT can also misrank two forms, as r²SCAN puts rutile above anatase, and hcp Co above bcc."], "caution": "Some of these results are doubtful; see the notes after them.", "structure": {"cell": {"a": 10.723, "b": 10.044, "c": 5.602, "beta": 119.07}, "sites": [["Ba", "4a", 0, 0.1831, 0], ["Cu", "4a", 0.1891, 0.4039, 0.6271], ["Fe", "4a", 0.3137, 0.1106, 0.8532], ["F", "4a", 0.0093, 0.3182, 0.5206], ["F", "4a", 0.1269, 0.4239, 0.2353], ["F", "4a", 0.1301, 0.046, 0.7508], ["F", "4a", 0.2638, 0.2764, 0.971], ["F", "4a", 0.266, 0.1976, 0.5172], ["F", "4a", 0.3718, 0.4586, 0.7259], ["F", "4a", 0.3728, 0.0463, 0.2291]], "relaxed_in": "r²SCAN+U (U = 2.5 eV on Fe)", "starting_structure": "a calculated one from the Open Quantum Materials Database"}, "values": {"magnetic_order": "antiferromagnetic", "kind_of_order_is_decided_in_this_method": true, "net_moment_μB_per_formula_unit": 0.0, "site_moments_μB": {"Cu": [0.76, -0.76], "Fe": [4.02, -4.02], "F3": [0.12, -0.12], "F4": [0.07, -0.07], "F5": [0.11, -0.11], "F6": [0.07, -0.07]}, "list_of_orders": [{"order": "the ground state's order (spins opposed in all of the Cu–Fe pairs at 3.23 Å, all of the Cu–Cu pairs at 3.40 Å and all of the Cu–Fe pairs at 3.54 Å)", "energy_meV_per_magnetic_atom": -21}, {"order": "spins opposed in none of the Cu–Fe pairs at 3.23 Å, all of the Cu–Cu pairs at 3.40 Å and all of the Cu–Fe pairs at 3.54 Å", "energy_meV_per_magnetic_atom": -18.2}, {"order": "spins opposed in all of the Cu–Fe pairs at 3.23 Å, half of the Cu–Cu pairs at 3.40 Å and all of the Cu–Fe pairs at 3.54 Å", "energy_meV_per_magnetic_atom": -15.4}, {"order": "Cu opposed to Fe (spins opposed in all of the Cu–Fe pairs at 3.23 Å, none of the Cu–Cu pairs at 3.40 Å and all of the Cu–Fe pairs at 3.54 Å)", "energy_meV_per_magnetic_atom": -10.1}, {"order": "parallel spins", "energy_meV_per_magnetic_atom": 0}]}, "ground_state": {"method": "r²SCAN+U", "program": "dft", "energy_above_hull_meV_per_atom": 11}, "notes_on_the_results": {"notes": ["By their coarse meshes of k-points, the list's energies can be several meV off.", "The crystal lies 11 meV per atom above another structure of this formula, one from the Materials Project in space group C2.", "Spins are opposed in all of the Cu–Fe pairs at 3.23 Å and in all of the Cu–Cu pairs at 3.40 Å.", "This is the lowest state found from 17 collinear starts. The list's distances and energies, per Cu or Fe atom, are from rougher runs with fewer k-points, on the structure relaxed from parallel spins. With the two compared states relaxed and with the full k-points, this state lies 22 meV per Cu or Fe atom below parallel spins. The list leaves out further states, from −13.8 up.", "The crystal has moments on Cu, which has no U, and in our tests on such compounds the gap in r²SCAN+U was typically a third of HSE06's."]}}